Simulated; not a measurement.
{"formula": "Ni2RhZn6", "space_group": "P-3m1", "property": "plasma frequency and Fermi velocity", "method": {"name": "r²SCAN", "program": "The DFT code and BoltzTraP2 26.3.1", "known_error": "In our tests on 28 metals, its plasma frequencies missed the measured ones by 13% in the median and were mostly too high, most of all in the magnets Fe and FeSn, at 1.7 and 2.6 times the measured."}, "notes": ["BoltzTraP2 interpolated the bands from 214 irreducible k-points. The sums over the Fermi surface are at 300 K, without spin–orbit coupling. The plasma frequency is Drude's, unscreened. All electrons are taken to have one mean free path λ, which isn't calculated. Correlations that make electrons heavier are left out."], "structure": {"cell": {"a": 4.14, "c": 7.733}, "sites": [["Ni", "2d", "1/3", "2/3", 0.2292], ["Rh", "1a", 0, 0, 0], ["Zn", "2c", 0, 0, 0.3222], ["Zn", "2d", "1/3", "2/3", 0.5582], ["Zn", "2d", "1/3", "2/3", 0.8929]], "relaxed_in": "r²SCAN", "starting_structure": "a calculated one from the Alexandria database"}, "values": {"plasma_frequency_eV": 5.29, "rms_fermi_velocity_1e5_m_per_s": 5.18, "resistivity_times_mean_free_path_1e-16_ohm_m2": 10.6, "lowest_plasma_frequency_eV": 4.4, "highest_plasma_frequency_eV": 5.68, "resistivity_times_mean_free_path_along_best_axis_1e-16_ohm_m2": 9.34, "resistivity_times_mean_free_path_along_worst_axis_1e-16_ohm_m2": 14.3}, "ground_state": {"method": "r²SCAN", "program": "dft", "energy_above_hull_meV_per_atom": 88, "magnetic_order": "none"}, "notes_on_the_results": {"notes": ["The plasma frequency is 5.68 eV in the ab plane and 4.40 along c, with a root mean square of 5.29. On their own k-mesh, these sums have 0.51 states per eV and atom at the Fermi level.", "The resistivity times λ is 9.34 × 10⁻¹⁶ Ω m² in the ab plane and 14.3 along c, with a harmonic mean of 10.6."]}, "run_times": {"this_property": ["r²SCAN single point with band energies (9 atoms, 450 k-points, bands at 84 k-points): 13 s on 4 vCPUs (AMD EPYC).", "r²SCAN single point with band energies, 2 runs (9 atoms, 450 k-points): 7 s (bands at 320 k-points) and 8 s (bands at 214 k-points) on 16 vCPUs (AMD EPYC).", "BoltzTraP2, band interpolation and Boltzmann transport, 2 runs (9 atoms, 6 bands): 10 s (84 irreducible k-points) and 13 s (214 irreducible k-points) on 4 vCPUs (AMD EPYC).", "Together these used 6.4 vCPU-minutes."]}}